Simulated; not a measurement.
{"formula": "Bi2AuPuO8", "space_group": "P-1", "property": "magnetic ordering temperature, exchange couplings and magnons", "method": {"name": "r²SCAN+U (U = 1 eV on Pu) fit to collinear orders' energies, with a classical Monte Carlo", "program": "The DFT code and UppASD 6.0.2", "known_error": "Our tests had too few crystals with such spins to give its error."}, "notes": ["These values belong to the calculated collinear order, which may well not be the real one, and another order would have others.", "The couplings are from the energies of collinear orders, with the relaxed crystal held. 14 runs were made, in cells of up to 24 atoms. The k-meshes have 30 to 36 points.", "The Curie–Weiss temperature is much rougher than an ordering temperature, and can have the wrong sign where couplings compete.", "With the same couplings, quantum spins S would have mean-field and Curie–Weiss temperatures (S + 1)/S times as large as these classical ones.", "With a U the couplings and magnons may still be too strong. Classical spins order too low, which can hide that in the temperature.", "The remaining notes are on the crystal's structure and ground state.", "With spin–orbit coupling a gap in r²SCAN+U is usually too narrow, so it needn't be nearer the real one than the gap without.", "r²SCAN+U can choose the wrong magnetic order, or give one to a crystal that really has none."], "caution": "The crystal's structure or ground state is in some doubt; see the notes after the results.", "values": {"curie_temperature_K": null}, "structure": {"cell": {"a": 4.774, "b": 5.035, "c": 7.45, "alpha": 86.52, "beta": 90.64, "gamma": 84.78}, "sites": [["Bi", "2i", 0.4249, 0.4748, 0.7658], ["Au", "1a", 0, 0, 0], ["Pu", "1b", 0, 0, 0.5], ["O", "2i", 0.1046, 0.2907, 0.3628], ["O", "2i", 0.192, 0.1235, 0.7771], ["O", "2i", 0.2767, 0.676, 0.0214], ["O", "2i", 0.3366, 0.7925, 0.4443]], "relaxed_in": "r²SCAN+U (U = 1 eV on Pu)", "starting_structure": "a calculated one from the Alexandria database"}, "ground_state": {"method": "r²SCAN+U", "program": "dft", "energy_above_hull_meV_per_atom": 79, "magnetic_order": "ferromagnetic", "kind_of_order_is_decided_in_this_method": false}, "notes_on_the_results": {"notes": ["Because of the f moments of Pu, none of the figures below is given as a value.", "They are fitted to E = −Σ J e·e over pairs of unit vectors, so a positive J favours parallel spins. There are 6 couplings, out to 8.8 Å, which take in those of longer bonds. Of the couplings, 3 are too small to tell from none, and taken as none. The fit has no separate term for one bond within that reach, at 7.25 Å, so its coupling is either missing or taken in by others. The fit misses the energies by 0.01 meV per spin, where those energies span 0.53 meV per spin. The spins are Pu 1.0 μB, by the orders' net moments. Spin–orbit coupling is left out, and the functional describes the f moments of Pu badly, so what follows may be far from the truth.", "The chief couplings in meV, each with the first atom's number of such neighbours: Pu–Pu +0.20 (2 at 4.77 Å), +0.04 (2 at 5.04 Å), +0.03 (2 at 7.45 Å).", "All of one atom's couplings add up to: Pu +0.54 meV.", "In the model this order is stable against every small turn, so no spiral, canting or other order lies lower.", "In a classical Monte Carlo (UppASD) it orders at 1.2 K, against 2.1 K in mean field. The Curie–Weiss temperature is +2.1 K for these classical spins.", "Magnons, by UppASD's linear spin-wave theory without anisotropy: their band is 2.1 meV wide, and the stiffness D of ħω = Dq² is 3.7 meV Å², the geometric mean of three principal values that run from 1.8 to 9.3. That is an exchange stiffness A of 0.01 pJ/m.", "The remaining notes are on the crystal's structure and ground state.", "The ground state's moments on plutonium are the spins alone, without the orbital moments that spin–orbit coupling brings. The real moments on plutonium, and their order, may be quite different, or they may vanish.", "The magnetic order is undecided, since the lowest states are too close to rank with confidence.", "The gap depends on the order: in r²SCAN+U and on the same k-points, another state, with opposed spins and no net moment, has a gap that is 0.09 eV wider."]}, "run_times": {"this_property": ["r²SCAN+U single point, 14 runs (24 atoms, spin-polarised): from 34 s (32 k-points) to 88 s (36 k-points) on 16 vCPUs (Intel Xeon), summing to 13 min.", "UppASD, classical Heisenberg Monte Carlo temperature scan with the model's ground state and spin waves (1 spin and 3 couplings per cell, supercells of some thousands of spins): 17 s on 16 vCPUs (AMD EPYC).", "Together these used 3.4 vCPU-hours."]}}